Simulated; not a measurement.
{"formula": "Hf2GeSi", "space_group": "Amm2", "property": "electric field gradients and quadrupole couplings", "method": {"name": "r²SCAN", "program": "dft", "known_error": "In our tests on 74 crystals, 83 quadrupole couplings of various elements lay typically 10% from the measured ones, and within 25% four times in five, though small ones can be far off."}, "notes": ["The gradients are for atoms at rest. Vzz is the tensor's principal value of largest size. A coupling is the size of eQVzz/h, for the isotope's tabulated quadrupole moment Q (Stone, IAEA, INDC(NDS)-0833, 2021). A site's number counts its element's sites in the structure's order.", "Spin–orbit coupling is left out, which can move the gradients at and beside Hf. In our tests it moved some heavy elements' by next to nothing, and Bi's in Bi₂Se₃ by over half."], "caution": "Some of these results are doubtful; see the notes after them.", "values": {"sites": {"Hf1": {"Vzz_1e21_V_per_m2": -1.03, "asymmetry": 0.07, "isotope": "177Hf", "quadrupole_coupling_size_MHz": 84.3, "highest_NQR_line_MHz": 18.0}, "Hf2": {"Vzz_1e21_V_per_m2": -6.88, "asymmetry": 0.2, "isotope": "177Hf", "quadrupole_coupling_size_MHz": 560, "highest_NQR_line_MHz": 120}, "Ge": {"Vzz_1e21_V_per_m2": -5.22, "asymmetry": 0.15, "Vzz_axis": "along b", "isotope": "73Ge", "quadrupole_coupling_size_MHz": 24.8, "highest_NQR_line_MHz": 4.12}, "Si": {"Vzz_1e21_V_per_m2": -2.24, "asymmetry": 0.25}}}, "structure": {"cell": {"a": 3.775, "b": 3.73, "c": 9.91}, "sites": [["Hf", "2a", 0, 0, 0], ["Hf", "2b", 0.5, 0, 0.2906], ["Ge", "2a", 0, 0, 0.7267], ["Si", "2b", 0.5, 0, 0.5596]], "relaxed_in": "r²SCAN", "starting_structure": "a calculated one from the Alexandria database"}, "ground_state": {"method": "r²SCAN", "program": "dft", "energy_above_hull_meV_per_atom": 27, "magnetic_order": "none"}, "notes_on_the_results": {"notes": ["By Löwdin's projections, Ge's p orbital along the axis of Vzz holds 1.10 electrons, and the two across it 0.97 each on average. These counts move charge from anions to cations, so they compare only between sites with like neighbours, and to about 0.03 electron. In our tests an imbalance of under 0.2 electron followed the gradient poorly.", "At Hf1, Hf2 and Si, a coarser mesh of k-points may change the gradient by up to a quarter, or by 0.04 × 10²¹ V/m² where it is small.", "The remaining notes are on the crystal's structure and ground state.", "The crystal lies 27 meV per atom above another structure of this formula, one built by analogy with a form of Ce₂GeSi, in space group P2_1/m."]}, "run_times": {"this_property": ["r²SCAN single point with electric field gradients, 2 runs (4 atoms): 27 s (5,760 k-points) and 38 s (14,400 k-points) on 16 vCPUs.", "r²SCAN single point (4 atoms, 3,240 k-points): 1.8 min on 4 vCPUs (Intel Xeon).", "Together these used 25 vCPU-minutes."]}}